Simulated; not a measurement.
{"material": "Pnma PtSi(100) on Pm-3n W(111)", "family": "joints between two conductors", "design": {"substrate": "W Pm-3n", "film": "PtSi", "fit": 1}, "method": "One abrupt interface between two stoichiometric slabs in vacuum, at 0 K, with the film strained to the substrate. Indices are on the axes of each space group's standard setting. Each crystal was relaxed beforehand in r²SCAN+rVV10 in VASP. The learned potential PET-MAD ranked its faces and endings, and with D3 chose the arrangement, and but for magnetic metals and some other magnets set the film's thinning and inner displacements and each slab's far face, which DFT holds as they are. r²SCAN+rVV10 in our DFT code (PAW, 480 eV, dipole correction) relaxed up to 6 Å on each side of the interface, and the same atoms of each slab alone, for up to three pairs of endings. The values are those of the pair with the highest work of separation less the cost of its two cuts, which is the potential's less what the bare slabs gain in DFT.", "check_against_measurements": {"summary": "The works were compared with published values for 30 pairs. The 6 pairs of solid elements, whose values rest on estimated surface energies, were 0.27 J/m² off (root mean square), but the 24 of a metal on a carbide, nitride or boride, mostly measured as liquid drops and then raised by 28% (the median by which the solid metals' calculated surface energies exceed their liquids' measured surface tensions), were 1.3 J/m² too high on average, and their differences hardly beat predicting none (1.15 against 1.26 J/m²). The work functions of 41 faces, nearly all of elements, were 0.31 eV off, and 0.11 eV too low on average. Works between other compounds, and the distance, are unchecked. About a fifth of the library was added after this comparison: most of its magnets, ordered alloys and semimetals, every crystal of over 24 atoms, and those with Pr, Nd or a noble gas.", "properties": {"work of separation": {"bar": "missed, with an error in a change of 1.18 J/m², against a bar of 0.45 and 1.44 for predicting no change", "least_change_taken_as_resolved": "1.45 J/m²"}, "contact potential": {"bar": "missed, with an error in a change of 0.41 eV, against a bar of 0.30 and 0.82 for predicting no change", "least_change_taken_as_resolved": "0.45 eV"}}}, "warnings": ["Nothing tests how far the two crystals would react in time, or whether this interface could be grown. Other faces, endings or oxygen contents can give very different values."], "substrate": {"formula": "W", "space_group": "Pm-3n", "lattice_lengths_A": [5.037, 5.037, 5.037], "face": "(111)", "cells_in_the_ending": 1, "outer_planes_before_relaxing": "W, W₃ at 0.7 Å, W at 1.5 Å, W₃ at 2.2 Å", "bare_work_function_eV": 4.36}, "film": {"formula": "PtSi", "space_group": "Pnma", "lattice_lengths_A": [5.611, 3.606, 5.932], "face": "(100)", "cells_in_the_ending": 1, "outer_planes_before_relaxing": "Si, Pt₂ at 1.0 Å, Si at 2.0 Å, Si at 2.8 Å", "on_the_relaxed_bare_face": "each element's outermost atom lies at a depth of 0.0 Å for Si and 0.9 Å for Pt", "note": "The lattice lengths are the unstrained crystal's, and the bare levels the strained film's.", "bare_work_function_eV": 5.14}, "fit": "2 cells of PtSi(100) on 1 of W(111), with [01-1] along [10-1], in 43.9 Å² and 72 atoms; the film is strained by +4.0% and −1.2% in the plane and −1.2% along its normal", "values": {"work_of_separation_J_per_m2": 5.48, "shortest_distance_across_A": 2.44, "contact_potential_eV": 0.78}, "standard_errors": {}, "definitions": {"work_of_separation_J_per_m2": "The energy to part the interface into two relaxed slabs, with the film still strained.", "shortest_distance_across_A": "The shortest distance between an atom of the substrate and one of the film.", "contact_potential_eV": "The film's work function less the substrate's, on the bare faces that join."}, "search": ["the learned potential PET-MAD, with D3's dispersion, relaxed 64 placings of 2 pairs of endings, and has a work of separation of 5.38 J/m² for this one", "W ends, before relaxing and in one cell of its face, in W, W₃ at 0.7 Å, W at 1.5 Å, W₃ at 2.2 Å", "PtSi ends, before relaxing and in one cell of its face, in Si, Pt₂ at 1.0 Å, Si at 2.0 Å, Si at 2.8 Å"], "other_endings": ["in the same DFT with W ending in W₃, W at 0.7 Å, W₃ at 1.5 Å, W at 2.2 Å, which ranks 0.39 J/m² behind: contact potential +0.65 eV and work of separation 5.10 J/m², with a bare work function of 4.49 eV for W and Si–W nearest across (its joined cell's furthest atom, of Si, moved 0.91 Å)"], "bonding": "shortest distance across 2.44 Å (Si–W, the film's atom first); contacts within 1.17 times their covalent radii and 0.7 Å of both atoms' shortest: Si–W 29.6 per nm² at 2.44–2.94 Å, Pt–W 18.2 per nm² at 2.66–2.95 Å", "structure": {"cell_A": [[7.123, 0.0, 0.0], [-3.562, 6.169, 0.0], [0.0, 0.0, 38.4]], "symbols": "W W W W W W W W W W W W W W W W W W W W W W W W W W W W W W W W Si Pt Pt Si Si Pt Pt Si Si Pt Pt Si Si Pt Pt Si Si Pt Pt Si Si Pt Pt Si Si Pt Pt Si Si Pt Pt Si Si Pt Pt Si Si Pt Pt Si", "substrate_atoms": 32, "positions_from_the_learned_potential_A": [[2.98, 4.6, 7.06], [1.67, 0.27, 7.06], [6.06, 1.3, 7.06], [3.56, 2.06, 7.56], [0.93, 5.58, 8.28], [-1.73, 4.17, 8.29], [0.82, 2.57, 8.29], [-3.56, 6.17, 9.11], [2.72, 0.52, 9.78], [5.31, 2.09, 9.78], [2.66, 3.55, 9.78], [0.0, 4.11, 10.48], [0.89, 1.54, 11.2], [1.78, 6.16, 11.2], [-2.67, 4.63, 11.2], [3.56, 2.06, 11.95], [-0.89, 2.58, 12.68], [1.77, 4.11, 12.67], [-0.88, 5.64, 12.67], [0.0, 0.0, 13.37], [4.44, 3.58, 14.13], [1.82, 2.06, 14.1], [4.44, 0.53, 14.11], [0.01, 4.11, 14.86], [2.63, 4.73, 15.55], [-1.79, 6.11, 15.51], [-0.86, 1.53, 15.52], [3.59, 2.03, 16.35], [0.71, 5.7, 17.08], [-1.74, 4.05, 17.04], [1.01, 2.57, 16.88], [0.31, 0.07, 17.8], [0.22, 0.33, 31.34], [0.5, 2.55, 30.51], [3.63, 2.3, 30.4], [3.86, 4.49, 29.53], [2.04, 1.38, 28.8], [-0.06, 2.22, 27.69], [4.07, 2.54, 27.61], [1.96, 3.38, 26.74], [0.22, 0.32, 25.92], [0.54, 2.57, 24.94], [3.52, 2.24, 24.89], [3.84, 4.49, 23.91], [2.04, 1.43, 23.16], [-0.05, 2.3, 22.2], [4.04, 2.62, 22.07], [1.97, 3.45, 21.06], [0.32, 0.22, 20.38], [0.44, 2.47, 19.48], [3.51, 2.04, 19.28], [2.83, 3.99, 17.99], [-1.56, 3.41, 31.34], [-1.28, 5.63, 30.51], [1.84, 5.39, 30.4], [5.64, 1.4, 29.53], [0.26, 4.46, 28.8], [-1.84, 5.3, 27.69], [2.29, 5.63, 27.61], [3.74, 0.3, 26.74], [-1.56, 3.41, 25.92], [-1.24, 5.65, 24.94], [1.74, 5.32, 24.89], [5.62, 1.4, 23.91], [0.27, 4.5, 23.16], [-1.82, 5.39, 22.18], [2.32, 5.67, 22.22], [3.76, 0.33, 21.2], [-1.67, 3.36, 20.27], [-1.11, 5.45, 19.39], [1.72, 5.41, 19.57], [5.58, 1.68, 18.05]], "relaxed_positions_A": [[2.98, 4.6, 7.06], [1.67, 0.27, 7.06], [6.06, 1.3, 7.06], [3.56, 2.06, 7.56], [0.93, 5.58, 8.28], [-1.73, 4.17, 8.29], [0.82, 2.57, 8.29], [-3.56, 6.17, 9.11], [2.72, 0.52, 9.78], [5.31, 2.09, 9.78], [2.66, 3.55, 9.78], [0.0, 4.11, 10.48], [0.89, 1.54, 11.2], [1.78, 6.16, 11.2], [-2.67, 4.63, 11.2], [3.56, 2.06, 11.95], [-0.88, 2.58, 12.68], [1.78, 4.12, 12.67], [-0.89, 5.63, 12.67], [0.01, 0.01, 13.38], [4.43, 3.59, 14.15], [1.82, 2.06, 14.12], [4.44, 0.52, 14.12], [0.0, 4.11, 14.88], [2.63, 4.73, 15.58], [-1.8, 6.11, 15.55], [-0.84, 1.52, 15.54], [3.58, 2.03, 16.32], [0.72, 5.73, 17.09], [-1.77, 4.05, 17.04], [1.02, 2.53, 16.91], [0.25, 0.06, 17.82], [0.2, 0.34, 31.36], [0.47, 2.55, 30.53], [3.6, 2.31, 30.42], [3.83, 4.5, 29.56], [2.02, 1.38, 28.83], [-0.09, 2.22, 27.71], [4.04, 2.55, 27.63], [1.94, 3.39, 26.76], [0.2, 0.33, 25.94], [0.51, 2.57, 24.96], [3.5, 2.24, 24.91], [3.81, 4.49, 23.93], [2.03, 1.45, 23.17], [-0.07, 2.3, 22.23], [4.05, 2.63, 22.07], [1.97, 3.43, 21.11], [0.31, 0.2, 20.39], [0.44, 2.45, 19.5], [3.51, 2.02, 19.26], [2.83, 3.96, 18.01], [-1.58, 3.42, 31.36], [-1.31, 5.64, 30.53], [1.82, 5.39, 30.42], [5.61, 1.41, 29.56], [0.24, 4.47, 28.83], [-1.87, 5.31, 27.71], [2.26, 5.63, 27.63], [3.72, 0.31, 26.76], [-1.58, 3.41, 25.94], [-1.27, 5.66, 24.96], [1.72, 5.33, 24.91], [5.6, 1.41, 23.93], [0.24, 4.5, 23.18], [-1.84, 5.41, 22.2], [2.32, 5.68, 22.24], [3.75, 0.35, 21.18], [-1.66, 3.34, 20.25], [-1.11, 5.44, 19.4], [1.7, 5.33, 19.6], [5.56, 1.69, 18.04]], "largest_force_eV_per_A": 0.058}, "run_times": ["structure search with the learned potential PET-MAD and D3 (72 atoms): 290 s on 16 vCPUs (AMD EPYC).", "r²SCAN+rVV10 relaxation of a slab in our DFT code, 5 runs (32 to 72 atoms): 82 to 562 s each on 16 vCPUs (AMD EPYC, Intel Xeon).", "r²SCAN+rVV10 single point of a slab in our DFT code, 5 runs (32 to 72 atoms): 29 to 393 s each on 16 vCPUs (AMD EPYC, Intel Xeon)."]}